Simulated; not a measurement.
{"formula": "BaNi3", "space_group": "P6_3/mmc", "property": "plasma frequency and Fermi velocity", "method": {"name": "r²SCAN", "program": "The DFT code and BoltzTraP2 26.3.1", "known_error": "In our tests on 28 metals, its plasma frequencies missed the measured ones by 13% in the median and were mostly too high, most of all in the magnets Fe and FeSn, at 1.7 and 2.6 times the measured."}, "notes": ["BoltzTraP2 interpolated the bands from 714 irreducible k-points. The sums over the Fermi surface are at 300 K, without spin–orbit coupling. The plasma frequency is Drude's, unscreened. All electrons are taken to have one mean free path λ, which isn't calculated. Correlations that make electrons heavier are left out."], "structure": {"cell": {"a": 4.085, "c": 10.624}, "sites": [["Ba", "2c", "1/3", "2/3", 0.25], ["Ni", "2a", 0, 0, 0], ["Ni", "4f", "1/3", "2/3", 0.5191]], "relaxed_in": "r²SCAN", "starting_structure": "a calculated one from the Alexandria database"}, "values": {"plasma_frequency_eV": 4.19, "rms_fermi_velocity_1e5_m_per_s": 3.98, "resistivity_times_mean_free_path_1e-16_ohm_m2": 11.7, "lowest_plasma_frequency_eV": 1.18, "highest_plasma_frequency_eV": 5.06, "resistivity_times_mean_free_path_along_best_axis_1e-16_ohm_m2": 7.98, "resistivity_times_mean_free_path_along_worst_axis_1e-16_ohm_m2": 149}, "ground_state": {"method": "r²SCAN", "program": "dft", "energy_above_hull_meV_per_atom": 32, "magnetic_order": "none"}, "notes_on_the_results": {"notes": ["The plasma frequency is 5.06 eV in the ab plane and 1.18 along c, with a root mean square of 4.19. On their own k-mesh, these sums have 0.81 states per eV and atom at the Fermi level.", "The resistivity times λ is 7.98 × 10⁻¹⁶ Ω m² in the ab plane and 149 along c, with a harmonic mean of 11.7."]}, "run_times": {"this_property": ["r²SCAN single point with band energies, 2 runs (8 atoms, 400 k-points): 19 s (bands at 57 k-points) and 25 s (bands at 120 k-points) on 4 vCPUs (AMD EPYC).", "r²SCAN single point with band energies, 5 runs (8 atoms, 400 k-points): from 12 s (bands at 280 k-points) to 17 s (bands at 714 k-points) on 16 vCPUs (AMD EPYC), summing to 70 s.", "BoltzTraP2, band interpolation and Boltzmann transport, 4 runs (8 atoms, 12 bands): from 7 s (120 irreducible k-points) to 14 s (714 irreducible k-points) on 4 vCPUs (AMD EPYC), summing to 38 s.", "Together these used 24 vCPU-minutes."]}}